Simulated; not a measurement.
{"formula": "Co2Ni5Pt", "space_group": "Immm", "property": "relaxed structure and formation energy", "method": {"name": "r²SCAN", "program": "dft", "known_error": "On magnetic metals in our tests, it missed measured formation enthalpies by 0.08 eV per atom and volumes by 2% on average. Its competing phases and elements may have used any of our builds. Put on one zero, their energies agreed within 0.13 meV per atom in nine of ten, but about one magnetic run in fifty ended in another state."}, "notes": ["A learned potential took the relaxation's first steps, and DFT finished it. No distortion of lower symmetry was looked for, except any that an order of spins or orbitals brings, so the crystal may be unstable against one.", "The values with spin–orbit coupling rest on a further run, with no atom moved and the spins started along c. All the others leave it out.", "The hull is built from a list of measured and predicted phases of these elements, in the same method. Most of those were relaxed by a learned potential and then loosely by DFT, which in a few left the potential's cell as it was.", "In our tests the cohesive energies of 22 transition metals missed by 0.4 eV per atom on average, and a compound carries its elements' errors in proportion.", "The states at the Fermi level are averaged over about 0.1 eV.", "A label such as Ni1 counts that element's sites, in the structure's order.", "The formation energy is relative to ferromagnetic fcc Co (lower in r²SCAN than its usual form), ferromagnetic fcc Ni and fcc Pt.", "Our list of phases has no other structure of this formula, so none was compared.", "r²SCAN puts the magnetic metals Cr, Fe and Co too low in energy beside many of their compounds, so one that has been made can seem unstable, most of all where that element is among its competing phases. In our tests, the formation energies of CoSb, Co₂P, Zr₂Co, HfCo₂, FeGe, FeSi and Cr₃Si lay about 0.1 to 0.2 eV per atom above measured ones, but those of Pt's alloys with Cr or Fe (CrPt₃, FePt, FePt₃ and Fe₃Pt) lay about as far below.", "r²SCAN can give a metal moments that are too large, or that the real one lacks, and can choose the wrong order."], "structure": {"cell": {"a": 2.522, "b": 7.681, "c": 9.37}, "sites": [["Co", "4i", 0, 0, 0.2522], ["Ni", "2a", 0, 0, 0], ["Ni", "8l", 0, 0.272, 0.3688], ["Pt", "2d", 0.5, 0, 0.5]], "relaxed_in": "r²SCAN", "before_relaxation": {"source": "a calculated one from the Alexandria database", "space_group": "Immm", "cell": {"a": 2.546, "b": 7.768, "c": 9.454}, "sites": [["Co", "4i", 0, 0, 0.2539], ["Ni", "2a", 0, 0, 0], ["Ni", "8l", 0, 0.2735, 0.3679], ["Pt", "2d", 0.5, 0, 0.5]]}}, "values": {"formation_energy_eV_per_atom": 0.036, "energy_above_hull_meV_per_atom": 95, "cohesive_energy_eV_per_atom": 4.76, "band_gap_eV": 0.0, "states_at_fermi_level_per_eV_per_atom": 1.01, "unenhanced_sommerfeld_coefficient_mJ_per_K2_per_mol_of_atoms": 2.38, "density_g_per_cm3": 11.1, "volume_Å3_per_atom": 11.34, "magnetic_order": "ferromagnetic", "kind_of_order_is_decided_in_this_method": true, "net_moment_μB_per_formula_unit": 7.73, "formation_energy_with_spin_orbit_eV_per_atom": 0.036, "band_gap_with_spin_orbit_eV": 0.0, "states_at_fermi_level_with_spin_orbit_per_eV_per_atom": 1.01, "dimensions_of_bonding": 3, "is_polar": false, "nearest_neighbours_Å": {"Co–Ni": 2.36, "Pt–Pt": 2.52}, "neighbours": {"Co": "7 Ni (3 at 2.36 and 4 at 2.44 Å), 2 Co at 2.52 Å and 2 Pt at 2.64 Å", "Ni1": "2 Co at 2.36 Å and 10 Ni (8 at 2.48 and 2 at 2.52 Å) [cuboctahedron]", "Ni2": "3 Co (1 at 2.36 and 2 at 2.44 Å), 7 Ni at 2.46 to 2.58 Å and 2 Pt at 2.73 Å [anticuboctahedron]", "Pt": "2 Pt at 2.52 Å, 4 Co at 2.64 Å and 8 Ni at 2.73 Å"}, "lowest_mixture_of_other_formulas": [{"formula": "CoNi8", "space_group": "I4/mmm", "share_of_atoms": 0.5, "formation_energy_eV_per_atom": -0.007, "structure_is_from": "Alexandria"}, {"formula": "Co2NiPt", "space_group": "Cmcm", "share_of_atoms": 0.389, "formation_energy_eV_per_atom": -0.117, "structure_is_from": "our own calculations"}, {"formula": "Ni3Pt", "space_group": "Pm-3m", "share_of_atoms": 0.111, "formation_energy_eV_per_atom": -0.09, "structure_is_from": "the Materials Project"}], "energy_above_that_mixture_meV_per_atom": 95}, "run_times": {"relaxation_and_ground_state": ["The learned potential PET-OMat, first guess at the structure, which DFT may not use (8 atoms): 9 s on 4 vCPUs (AMD EPYC).", "r²SCAN single point, 9 runs (8 atoms): from 18 s (576 k-points, light settings) to 59 s (576 k-points, spin-polarised, light settings) on 4 vCPUs (Intel Xeon), summing to 4.9 min.", "r²SCAN single point, 10 runs (spin-polarised): from 19 s to 61 s (both of those: 16 atoms, 288 k-points, light settings) on 16 vCPUs (Intel Xeon), summing to 5.5 min.", "r²SCAN relaxation, 4 runs (spin-polarised): from 14 s (8 atoms, 432 k-points, 5 steps) to 83 s (16 atoms, 224 k-points, 7 steps) on 16 vCPUs (Intel Xeon), summing to 2.6 min.", "r²SCAN single point (8 atoms, 576 k-points, spin-polarised, light settings): 68 s on 4 vCPUs (Intel Xeon).", "r²SCAN single point, 2 runs (16 atoms, 288 k-points, spin-polarised, light settings): 32 to 73 s each on 16 vCPUs (Intel Xeon).", "r²SCAN single point with band energies (8 atoms, 1,029 k-points, bands at 378 k-points, spin-polarised): 31 s on 16 vCPUs (Intel Xeon).", "r²SCAN single point with density of states (8 atoms, 192 k-points, 1,536-point k-mesh for the density of states, spin-polarised): 21 s on 16 vCPUs (Intel Xeon).", "r²SCAN+SOC single point with density of states (8 atoms, 192 k-points, 1,536-point k-mesh for the density of states): 1.7 min on 16 vCPUs (Intel Xeon).", "Together these used 3.7 vCPU-hours."]}}